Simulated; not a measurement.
{"formula": "ZnS", "space_group": "P6_3mc", "property": "point defect", "of": {"defect": "S on Zn's site", "site": ["Zn", "2b", "1/3", "2/3", 0.2499]}, "method": {"name": "HSE06 supercell at one k-point, with the atoms relaxed from where r²SCAN left them after a search in PBEsol, and corrected for its size, with r²SCAN's changes of energy in a larger supercell of 112 atoms", "program": "VASP 6.6.1, with our DFT code for the band gap and the permittivities, and pydefect 0.10.1 for the correction", "known_error": "This sort of defect wasn't checked systematically, but donors' levels deeper than 0.1 eV were 0.3 eV from measured ones on average, and anion vacancies' 0.5 eV; those tests had no larger supercell and no relaxation in the hybrid."}, "notes": ["Only the nearest neighbours are listed, so longer bonds may be left out. An element's sites are numbered in the order in which the structure lists them.", "The remaining notes are on the crystal's structure and ground state.", "The gap in r²SCAN is typically 20 to 30% too narrow, by our tests."], "caution": "Some of these results are doubtful; see the notes after them.", "values": {"host_band_gap_eV": 3.4, "stable_charges": [2, 1, 0, -1, -2], "transition_levels": [{"charges": "+2/+1", "above_valence_band_eV": 0.23, "below_conduction_band_eV": 3.17}, {"charges": "+1/0", "above_valence_band_eV": 0.72, "below_conduction_band_eV": 2.69}, {"charges": "0/-1", "above_valence_band_eV": 2.02, "below_conduction_band_eV": 1.38}, {"charges": "-1/-2", "above_valence_band_eV": 2.31, "below_conduction_band_eV": 1.09}], "capture_of_a_carrier": {"charge_before": -1, "captures": "hole", "zero_phonon_line_eV": 2.02, "relaxation_energy_eV": 1.05, "mean_phonon_energy_meV": 22, "huang_rhys_factor": 47.9, "classical_barrier_to_nonradiative_capture_eV": 0.23, "emission_peak_if_radiative_eV": 0.98, "emission_width_at_300_K_eV": 0.56}}, "structure": {"cell": {"a": 3.809, "c": 12.466}, "sites": [["Zn", "2a", 0, 0, 0], ["Zn", "2b", "1/3", "2/3", 0.2499], ["S", "2a", 0, 0, 0.1871], ["S", "2b", "1/3", "2/3", 0.4375]], "relaxed_in": "r²SCAN", "starting_structure": "a measured one from the Crystallography Open Database"}, "ground_state": {"method": "r²SCAN", "program": "our DFT code", "energy_above_hull_meV_per_atom": 0, "magnetic_order": "none"}, "notes_on_the_results": {"notes": ["Charges from +4 to −2 were calculated, in a supercell of 56 atoms whose images lie 10.1 Å apart. There, at one mean-value k-point, away from Γ, VASP relaxed 56 defect structures with PBEsol, and then, with r²SCAN, the best at each charge that the defect held. A relaxation stops, often at its first step in the second functional, once it is predicted to gain under 4 meV more in the first or 8 meV in the second, and that gain is counted. One that runs out of steps may have up to 50 meV left. The size correction (after Kumagai and Oba) uses a static permittivity of 8.4 to 8.6 by axis. Each of two sites of Zn had its own search through the charges. The numbers here are for the site Zn2, on which the defect costs least in r²SCAN, to within 0.05 eV, at a charge of 0.", "VASP then relaxed the perfect cell and five of the defect's structures in HSE06, on the same lattice. The perfect cell's atoms moved by up to 0.01 Å, which gained 0.00 eV, and the defect's structures were given the same moves beforehand. The valence-band top is the perfect cell's highest level, moved by r²SCAN's step from its k-point to the true top, and the gap of 3.4 eV is HSE06's by our DFT code.", "With r²SCAN, VASP also relaxed the states that are stable or nearly so in a larger supercell, of 112 atoms whose images lie 13.2 Å apart, and corrected them likewise. That changed their energies by −0.01 eV at +2, +0.02 eV at +1, −0.01 eV at 0, −0.04 eV at −1 and −0.04 eV at −2. HSE06 wasn't run in that cell, and its energies at those charges are given the same changes.", "As the Fermi level rises through the gap, the defect's charge goes from +2 to +1, then 0, then −1, then −2. (+2/+1) lies 0.23 eV above the valence-band top and 3.17 eV below the conduction-band bottom. (+1/0) lies 0.72 eV above the valence-band top and 2.69 eV below the conduction-band bottom. (0/−1) lies 2.02 eV above the valence-band top and 1.38 eV below the conduction-band bottom. (−1/−2) lies 2.31 eV above the valence-band top and 1.09 eV below the conduction-band bottom.", "Counting from the valence-band top, the study from r²SCAN's energies, in the same gap, has (+2/+1) at 0.17 eV; (+1/0) at 0.67 eV; (0/−1) at 1.96 eV; (−1/−2) at 2.34 eV.", "At a charge of +2, it has 3 S at 2.09 to 2.12 Å, where Zn had 4 S at 2.34 Å (of which 1 S is now 2.86 Å away). At a charge of +1, with one unpaired electron and 81% of the atoms' spin on three S, it has 2 S at 2.06 to 2.09 Å, where Zn had 4 S at 2.34 Å (of which 2 S are now 2.78 to 2.84 Å away), and lies 0.4 Å off the site. At a charge of 0, it has 3 S at 2.28 to 2.32 Å, where Zn had 4 S at 2.34 Å (of which 1 S is now 3.17 Å away), and lies 0.8 Å off the site. At a charge of −1, with one unpaired electron and 59% of the atoms' spin on one S, it has 1 S at 2.08 Å, where Zn had 4 S at 2.34 Å (of which 3 S are now 2.55 to 3.21 Å away), and lies 1.1 Å off the site. At a charge of −2, it has 1 S at 2.10 Å and 2 Zn at 2.49 to 2.55 Å, where Zn had 4 S at 2.34 Å (of which 3 S are now 2.74 to 3.32 Å away), and lies 1.4 Å off the site, and one S atom has moved 0.8 Å away from the defect's site.", "The defect's own relaxation in HSE06 gained 0.23 eV at +2, 0.18 eV at +1, 0.03 eV at 0, 0.04 eV at −1 and 0.04 eV at −2.", "At a charge of −1 the defect can capture a hole from the valence-band top, which frees 2.02 eV. The atoms then move, by 5.4 amu^½ Å in mass-weighted distance, and give 1.05 eV to phonons, so the emission peaks at 0.98 eV. Of that relaxation, 0.12 eV is the correction for the cell's size, mostly for the ions' polarisation beyond it. The motion and its forces are only those within the cell. By the forces that set off that motion, the phonons' mean energy is 22 meV, and so the Huang–Rhys factor is 48. That makes the band 0.36 eV wide at half its height in the cold, and 0.56 eV at 300 K. The two states' parabolas cross 0.23 eV up, which is the classical barrier to capture without light. Any error in HSE06's gap passes into these energies. Stiff modes rule the phonons' mean energy, so the Huang–Rhys factor is a lower bound. In our one test, HSE06 put the emission of C in GaN 0.6 eV too low.", "That near the valence-band top, and at so high a charge, (+2/+1) may not lie in the gap at all, given the error of the correction for the cell's size.", "The levels on the other site are only for information, and are from r²SCAN's energies in the first supercell, counted from HSE06's valence-band top. On Zn1 it costs 0.06 eV more in mid-gap, and has (+2/+1) at 0.22 eV; (+1/0) at 0.81 eV; (0/−1) at 1.96 eV; (−1/−2) at 2.16 eV.", "HSE06 often makes so wide a gap too narrow, by a few tenths of an eV or, in the widest, by over 2 eV, so levels may lie further from one edge or both than is given, and one just inside the true gap may be missed.", "Another form of this crystal is 1 meV per atom lower, so this one may be unstable to a distortion that this supercell can't hold."]}, "run_times": {"this_property": ["Our DFT code, r²SCAN single point (8 atoms, 72 k-points): 7 s on 4 vCPUs (AMD EPYC).", "Our DFT code, HSE06 single point (8 atoms, 72 k-points): 16 s on 16 vCPUs (AMD EPYC).", "Our DFT code, r²SCAN single point with band energies (8 atoms, 192 k-points, bands at 4 k-points): 6 s on 4 vCPUs (AMD EPYC).", "Our DFT code, r²SCAN DFPT Γ-point phonons, permittivity and Born charges with their ground state (8 atoms, 147 k-points, further k-points of its own for the field's response): 23 s on 16 vCPUs (AMD EPYC).", "pydefect, finite-size charge corrections, 59 runs: 2 to 3 s each on 4 vCPUs, summing to 2.3 min.", "Its runs, timed or not, include those on the perfect crystal, and the semilocal search for the defect's structures."]}}